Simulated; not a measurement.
{"formula": "La2SnO2S3", "space_group": "Pnma", "property": "spin–orbit splittings at the band edges", "method": {"name": "r²SCAN with spin–orbit coupling", "program": "dft", "known_error": "In our tests on 11 semiconductors with no atom heavier than tellurium, r²SCAN's split-off energies were typically 5% under the measured ones (in Carrier and Wei, arXiv:cond-mat/0403409), while its gaps are usually too narrow, and its spin splittings have had only one test against measurement (Sakano et al., arXiv:1205.3005)."}, "notes": ["The bands, and so the gap, were made self-consistent with spin–orbit coupling, with no atom moved.", "The crystal has an inversion, which with time reversal keeps every level twofold, so no band's spins are split.", "The remaining notes are on the crystal's structure and ground state.", "The gap in r²SCAN is typically 20 to 30% too narrow, by our tests."], "structure": {"cell": {"a": 5.895, "b": 19.173, "c": 5.882}, "sites": [["La", "8d", 0.248, 0.063, 0.0017], ["Sn", "4c", 0.3462, 0.25, 0.4294], ["O", "8d", 0.0007, 0.0004, 0.7487], ["S", "4c", 0.2574, 0.25, 0.0186], ["S", "8d", 0.2437, 0.1339, 0.5128]], "relaxed_in": "r²SCAN", "starting_structure": "a calculated one from the Materials Project"}, "values": {"r²SCAN_gap_without_the_coupling_eV": 2.14, "r²SCAN_gap_with_the_coupling_eV": 2.1, "valence_top_at": "Γ", "conduction_bottom_at": "Γ", "valence_spin_splitting_meV": 0, "valence_spin_splitting_coefficient_α_eV_Å": 0, "conduction_spin_splitting_meV": 0, "conduction_spin_splitting_coefficient_α_eV_Å": 0}, "ground_state": {"method": "r²SCAN", "program": "dft", "energy_above_hull_meV_per_atom": 0, "magnetic_order": "none"}, "notes_on_the_results": {"notes": ["Without the coupling, neither edge is a threefold level that lies clear of the other bands, so no split-off energy is given."]}, "run_times": {"this_property": ["r²SCAN+SOC single point with band energies (32 atoms, 16 k-points, with a search for the band edges): 16 min on 16 vCPUs (AMD EPYC)."]}}